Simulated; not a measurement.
{"formula": "MgTiRhIn", "space_group": "P4mm", "property": "Bader charges", "method": {"name": "r²SCAN, with Bader's analysis of the density", "program": "our DFT code", "known_error": "In our tests on over 100 crystals, our DFT code's and VASP's mean charges of an element differed by 0.01 e in the median, and by about 0.3 e at most, in perchlorates, where our DFT code's match a calculation with all the electrons."}, "notes": ["A Bader charge is not an oxidation state: in a salt it's usually smaller, and in an alloy it also counts how the atoms share the space.", "Our own script averages the atoms' charges, and gives any maximum of the density on a bond between two like atoms of a non-metal or metalloid to those atoms.", "Electrons between the atoms, as in an electride, count as an atom's unless the density has a maximum there."], "caution": "The crystal's structure or ground state is in some doubt; see the notes after the results.", "structure": {"cell": {"a": 3.066, "c": 7.531}, "sites": [["Mg", "1a", 0, 0, 0], ["Ti", "1a", 0, 0, 0.4179], ["Rh", "1b", 0.5, 0.5, 0.2279], ["In", "1b", 0.5, 0.5, 0.6931]], "relaxed_in": "r²SCAN", "starting_structure": "a calculated one from the Alexandria database"}, "values": {"mean_charges_e": {"Mg": 1.54, "Ti": 1.28, "Rh": -1.92, "In": -0.9}, "mean_basin_volumes_Å3": {"Mg": 6.3, "Ti": 10.9, "Rh": 25.6, "In": 28.0}}, "ground_state": {"method": "r²SCAN", "program": "our DFT code", "energy_above_hull_meV_per_atom": 17, "magnetic_order": "antiferromagnetic", "kind_of_order_is_decided_in_this_method": false}, "notes_on_the_results": {"notes": ["The remaining notes are on the crystal's structure and ground state.", "The magnetic order is undecided, since the lowest states are too close to rank with confidence. DFT often gives a metal weak moments that the real one lacks, so this one's may not be real."]}, "run_times": {"this_property": ["Our DFT code, r²SCAN single point with Bader charges (8 atoms, 1,452 k-points, spin-polarised): 35 s on 16 vCPUs (AMD EPYC)."]}}